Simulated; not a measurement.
{"formula": "MnPF", "space_group": "P-1", "property": "magnetic ordering temperature, exchange couplings and magnons", "method": {"name": "r²SCAN linear response, with a classical Monte Carlo", "program": "The DFT code and UppASD 6.0.2"}, "notes": ["These values belong to the calculated collinear order, which may well not be the real one, and another order would have others.", "The spins are turned slightly, with all the electrons free to relax, and the energy is mapped on E = −Σ J e·e over pairs of unit vectors, so a positive J favours parallel spins.", "The model leaves out anisotropy, which can hold a collinear order against a small gain.", "The Curie–Weiss temperature is much rougher than an ordering temperature, and can have the wrong sign where couplings compete.", "A coupling's neighbours are the number of such pairs that an atom of its first site has, on average.", "With the same couplings, quantum spins S would have mean-field and Curie–Weiss temperatures (S + 1)/S times as large as these classical ones.", "The remaining notes are on the crystal's structure and ground state.", "r²SCAN can choose the wrong magnetic order, or give one to a crystal that really has none."], "caution": "Some of these results are doubtful; see the notes after them.", "structure": {"cell": {"a": 3.79, "b": 4.452, "c": 6.075, "alpha": 101.01, "beta": 99.12, "gamma": 103.18}, "sites": [["Mn", "2i", 0.1751, 0.4382, 0.257], ["P", "2i", 0.2696, 0.9274, 0.0821], ["F", "2i", 0.2434, 0.3949, 0.6047]], "relaxed_in": "r²SCAN", "starting_structure": "a calculated one from the Alexandria database"}, "values": {"neel_temperature_K": null, "mean_field_temperature_K": null, "curie_weiss_temperature_K": -53, "model_keeps_the_order": false, "magnon_bandwidth_meV": null, "mean_spins_with_what_they_induce_μB": {"Mn": 4.31}, "chief_couplings": [{"pair": "Mn–Mn", "distance_Å": 3.39, "neighbours": 1, "spins": "opposed", "J_meV": -21.7}, {"pair": "Mn–Mn", "distance_Å": 3.39, "neighbours": 1, "spins": "opposed", "J_meV": -1.6}, {"pair": "Mn–Mn", "distance_Å": 3.43, "neighbours": 1, "spins": "opposed", "J_meV": -3.5}, {"pair": "Mn–Mn", "distance_Å": 3.79, "neighbours": 2, "spins": "parallel", "J_meV": 22.6}, {"pair": "Mn–Mn", "distance_Å": 4.45, "neighbours": 2, "spins": "parallel", "J_meV": 2.1}, {"pair": "Mn–Mn", "distance_Å": 5.76, "neighbours": 1, "spins": "opposed", "J_meV": 15.6}, {"pair": "Mn–Mn", "distance_Å": 5.76, "neighbours": 1, "spins": "opposed", "J_meV": -1.4}, {"pair": "Mn–Mn", "distance_Å": 7.58, "neighbours": 2, "spins": "parallel", "J_meV": -11.4}, {"pair": "Mn–Mn", "distance_Å": 8.66, "neighbours": 1, "spins": "opposed", "J_meV": -12.3}]}, "ground_state": {"method": "r²SCAN", "program": "dft", "energy_above_hull_meV_per_atom": 202, "magnetic_order": "antiferromagnetic"}, "notes_on_the_results": {"notes": ["In this calculation it is an insulator, with a gap of 0.27 eV. That is judged on a k-mesh, between whose points so narrow a gap may close.", "All of one atom's couplings add up to: Mn +57.3 meV. In such a sum each counts as positive where it favours this order. The model fades them out between 7 and 14 Å, and each sum is of the faded ones, though the chief couplings are given whole. Couplings that aren't listed change these sums markedly. In the model, parallel spins lie 35 meV per spin above this order, with the structure held.", "Cooled in UppASD, the model ends in a spiral or canted state, 10 meV per spin below this order. That gain is 26.3% of the cooled state's energy. In that state the Mn–Mn pairs at 3.79 Å that are parallel in this order have a mean cosine of +0.50, and the Mn–Mn pairs at 7.58 Å that are parallel in this order have a mean cosine of −0.50.", "In a classical Monte Carlo (UppASD) the cooled state orders at 152 K, against 301 K in mean field. Since that state isn't the collinear order that was calculated, neither of its temperatures is given as a value. Couplings from small turns may not hold so far from the calculated order, so they suggest only that turning some spins would lower it.", "The response is on a k-mesh of 315 points, with a smearing of 0.05 eV.", "For Cr, Mn, Fe and Ni, r²SCAN's couplings are usually too strong (judging by Alaei et al., arXiv:2504.15764). Classical spins order too low, which partly hides that in the temperature.", "The remaining notes are on the crystal's structure and ground state.", "Without a U, the gap in r²SCAN of a compound with moments on an open d shell can be several times too narrow."]}, "run_times": {"this_property": ["r²SCAN single point (6 atoms, 160 k-points, spin-polarised, light settings): 14 s on 4 vCPUs (AMD EPYC).", "r²SCAN single point with exchange couplings (6 atoms, 315 k-points, spin-polarised): 2.4 min on 16 vCPUs (Intel Xeon).", "UppASD, classical Heisenberg Monte Carlo temperature scan with the model's ground state (2 spins and 239 couplings per cell, supercells of some thousands of spins): 5.6 min on 2 vCPUs (AMD EPYC).", "Together these used 51 vCPU-minutes."]}}